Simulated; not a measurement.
{"formula": "Bi4SeS2", "space_group": "R-3m", "property": "plasma frequency and Fermi velocity", "method": {"name": "r²SCAN+rVV10", "program": "The DFT code and BoltzTraP2 26.3.1", "known_error": "In our tests on 28 metals, its plasma frequencies missed the measured ones by 13% in the median and were mostly too high, most of all in the magnets Fe and FeSn, at 1.7 and 2.6 times the measured."}, "notes": ["BoltzTraP2 interpolated the bands from 5753 irreducible k-points. The sums over the Fermi surface are at 300 K, without spin–orbit coupling. The plasma frequency is Drude's, unscreened. All electrons are taken to have one mean free path λ, which isn't calculated. Correlations that make electrons heavier are left out."], "caution": "Some of these results are doubtful; see the notes after them.", "structure": {"cell": {"a": 4.207, "c": 39.907}, "sites": [["Bi", "6c", 0, 0, 0.1447], ["Bi", "6c", 0, 0, 0.2862], ["Se", "3a", 0, 0, 0], ["S", "6c", 0, 0, 0.4143]], "relaxed_in": "r²SCAN+rVV10", "starting_structure": "a calculated one, made by putting other elements into a structure from the Materials Project or the Crystallography Open Database and relaxing it with the learned potential PET-OMat"}, "values": {"plasma_frequency_eV": 1.33, "rms_fermi_velocity_1e5_m_per_s": 4.18, "resistivity_times_mean_free_path_1e-16_ohm_m2": 127, "lowest_plasma_frequency_eV": 0.84, "highest_plasma_frequency_eV": 1.52, "resistivity_times_mean_free_path_along_best_axis_1e-16_ohm_m2": 97.8, "resistivity_times_mean_free_path_along_worst_axis_1e-16_ohm_m2": 314}, "ground_state": {"method": "r²SCAN+rVV10", "program": "dft", "energy_above_hull_meV_per_atom": 42, "magnetic_order": "none"}, "notes_on_the_results": {"notes": ["The plasma frequency is 1.52 eV in the ab plane and 0.84 along c, with a root mean square of 1.33.", "The resistivity times λ is 97.8 × 10⁻¹⁶ Ω m² in the ab plane and 314 along c, with a harmonic mean of 127.", "In this method it has few carriers, whose number rests on a slight overlap of the bands, so these figures are only rough."]}, "run_times": {"this_property": ["r²SCAN+rVV10 single point with band energies (7 atoms, 256 k-points, bands at 49 k-points): 15 s on 4 vCPUs (AMD EPYC).", "r²SCAN+rVV10 single point with band energies, 12 runs (7 atoms, 256 k-points): from 8 s (bands at 299 k-points) to 41 s (bands at 1,918 k-points) on 16 vCPUs (AMD EPYC), summing to 4.2 min.", "BoltzTraP2, band interpolation and Boltzmann transport, 5 runs (7 atoms, 5 bands): from 3 s (49 irreducible k-points) to 24 s (1,909 irreducible k-points) on 4 vCPUs (AMD EPYC), summing to 39 s.", "BoltzTraP2, band interpolation and Boltzmann transport (7 atoms, 5 bands, 5,753 irreducible k-points): 2.5 min on 32 vCPUs (AMD EPYC).", "Together these used 2.5 vCPU-hours."]}}